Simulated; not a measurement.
{"formula": "Ca2ZnBiSb", "space_group": "Pmmn", "property": "orbital make-up of the electronic states", "method": {"name": "r²SCAN+rVV10, with Löwdin's projections of the states", "program": "our DFT code", "known_error": "In our tests on 61 crystals, our DFT code and VASP agreed within 0.05 eV on a centre and 1 point on a share nine times in ten, but another choice of orbitals often changes a share by 10 to 60% of itself, and typically moves a centre by 0.1 eV, or by 0.3 for an early metal's d and 0.7 for a metal's p."}, "notes": ["Our DFT code projects the states on free atoms' orbitals, made orthogonal by Löwdin's method, and our own script averages over energy, so counts and shares are approximate.", "A shell's centre is the mean energy of the middle 80% of its filled states, over all its element's atoms, and its marks are the means around their 10% and 90% points. Its count includes its share of the bonds, so a formally empty shell has one too.", "In our tests against measurement (in arXiv:1505.05245 and arXiv:2007.11150), r²SCAN put the d states of Zn and Cd 1.6 to 3.2 eV too high.", "Energies are from the valence-band top, and states are counted down to −17 eV. A shell may have gaps between its marks, so its centre is a mean and needn't be a level. Weight in a distant band can pull a mark far out, and the centre too.", "The shares of the highest filled and the lowest empty state are means over any states that are degenerate with them. Those within 0.3 eV can differ, since a flatter band nearby can outweigh that state.", "The rest of the states lies in shells that aren't named, such as most elements' outer s, or in no orbital, as between the atoms. Most metals' empty p shells aren't projected on, so their neighbours' counts and shares take in part of that weight.", "The empty d shell of Ca is projected on for the shares, and not for the counts.", "The d shell of Ca is wide enough to take in part of the neighbours' states, so its weight in the filled states can be too high.", "These states are calculated without spin–orbit coupling, which would split Bi 6p and Sb 5p, and could mix or swap the make-up of the band edges.", "The remaining notes are on the crystal's structure and ground state.", "Without spin–orbit coupling, the gap in r²SCAN+rVV10 of a compound of Pb, Bi or Po can be far wider than the real one, as it is in PbTe and Bi₂Te₃."], "structure": {"origin_choice": 2, "cell": {"a": 4.529, "b": 8.059, "c": 7.843}, "sites": [["Ca", "4e", 0.25, 0.5088, 0.2242], ["Zn", "2a", 0.25, 0.25, 0.5887], ["Bi", "2b", 0.25, 0.75, 0.6039], ["Sb", "2a", 0.25, 0.25, 0.9191]], "relaxed_in": "r²SCAN+rVV10", "starting_structure": "a calculated one from the Alexandria database"}, "values": {"filled_shells": {"Zn 3d": {"electrons_per_atom": 10.0, "centre_eV": -8.04, "lower_mark_eV": -8.1, "upper_mark_eV": -7.9}, "Bi 6s": {"electrons_per_atom": 1.9, "centre_eV": -11.32, "lower_mark_eV": -11.7, "upper_mark_eV": -8.4}, "Bi 6p": {"electrons_per_atom": 4.7, "centre_eV": -2.55, "lower_mark_eV": -5.0, "upper_mark_eV": -1.2}, "Sb 5s": {"electrons_per_atom": 1.8, "centre_eV": -9.4, "lower_mark_eV": -9.7, "upper_mark_eV": -6.4}, "Sb 5p": {"electrons_per_atom": 4.8, "centre_eV": -2.23, "lower_mark_eV": -4.1, "upper_mark_eV": -1.1}}, "shares_within_0.3_eV_of_the_valence_band_top_percent": {"Sb 5p": 50, "Bi 6p": 36, "Ca 3d": 10, "Zn 3d": 1, "the rest": 3}, "shares_within_0.3_eV_of_the_conduction_band_bottom_percent": {"Ca 3d": 46, "Bi 6p": 12, "Sb 5p": 5, "Bi 6s": 2, "Sb 5s": 1, "the rest": 33}, "shares_of_the_highest_filled_state_percent": {"Sb 5p": 53, "Bi 6p": 41, "Ca 3d": 3, "Zn 3d": 1, "the rest": 2}, "shares_of_the_lowest_empty_state_percent": {"Bi 6p": 28, "Ca 3d": 28, "Bi 6s": 5, "Sb 5s": 2, "Sb 5p": 2, "Zn 3d": 1, "the rest": 35}}, "ground_state": {"method": "r²SCAN+rVV10", "program": "our DFT code", "energy_above_hull_meV_per_atom": 10, "magnetic_order": "none"}, "run_times": {"this_property": ["Our DFT code, r²SCAN+rVV10 single point with density of states, 2 runs (10 atoms, 112 k-points, 588-point k-mesh for the density of states): 24 to 27 s each on 16 vCPUs (AMD EPYC).", "Of these, the runs added for the analysis of the shells (methods run: r²SCAN+rVV10) used 7.2 vCPU-minutes.", "Of these, the runs added for the analysis of the band edges (methods run: r²SCAN+rVV10) used 6.4 vCPU-minutes.", "A calculation may also rest on runs that weren't added for it."]}}